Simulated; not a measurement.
{"formula": "NaTbP2S6", "space_group": "P-1", "property": "phonon spectrum", "method": {"name": "harmonic phonons by finite displacements in r²SCAN", "program": "Our DFT code for the forces and phonopy 4.13 for the interpolation, with our own scripts for the force constants and sums", "known_error": "In our tests of r²SCAN on insulators without moments, the highest optical frequency at Γ, without any longitudinal shift, was typically 1.3% from the measured one (91 crystals) and the entropy at 298 K 1.2% (62), with nine in ten within about 6 and 4%, but one soft polar mode was 30% too low."}, "notes": ["The force constants are from frozen waves at 8 distinct wavevectors, on a superlattice that is at least 13 Å across.", "The LO–TO splitting is from Born charges and ε∞ found by perturbation theory in our DFT code with r²SCAN.", "The optical frequencies at Γ are without the shift of the longitudinal modes.", "The sums over the modes are given whether or not the crystal survives to each temperature, and leave out anharmonicity and thermal expansion.", "The sums also lack the part of the 4f electrons that are held in the core.", "An instability between the calculated wavevectors could be missed, as could a weak one to a uniform strain.", "The Debye temperature is that of a Debye spectrum with the same mean frequency, and can lie far from the usual one, which rests on the sound waves.", "The dispersion's lines are in the reciprocal axes of the conventional cell, and run from Γ up to the wave that doubles the primitive cell. A point with * is interpolated, which is least sure for the lowest branches, and can make a real mode imaginary. At ζ = 0 the longitudinal modes have their shift for that direction.", "Wavevectors q are in the reciprocal axes of the conventional cell.", "Our tests of these vibrations against measurement had no crystal with a partly filled 4f shell in the core.", "The remaining notes are on the crystal's structure and ground state.", "Tb is calculated as trivalent, with its 4f electrons held in the core, so their moment and levels are left out. Its PAW file is pslibrary's, regenerated with an added f projector that was set by agreement with VASP.", "The gap in r²SCAN is usually too narrow, but the 4f levels that are left out, above all Pr's and Tb's, can really lie inside a wide gap, and make the real one narrower still."], "structure": {"cell": {"a": 6.945, "b": 7.171, "c": 9.165, "alpha": 87.12, "beta": 87.93, "gamma": 87.78}, "sites": [["Na", "2i", 0.0302, 0.1015, 0.223], ["Tb", "2i", 0.4789, 0.6186, 0.2484], ["P", "2i", 0.1474, 0.5393, 0.5289], ["P", "2i", 0.4344, 0.8925, 0.9356], ["S", "2i", 0.1456, 0.5346, 0.7497], ["S", "2i", 0.1957, 0.7889, 0.4285], ["S", "2i", 0.2068, 0.8008, 0.0599], ["S", "2i", 0.3327, 0.3368, 0.4525], ["S", "2i", 0.3574, 0.3168, 0.0618], ["S", "2i", 0.3724, 0.0181, 0.7412]], "relaxed_in": "r²SCAN", "starting_structure": "a calculated one from the Open Quantum Materials Database"}, "values": {"has_imaginary_modes": false, "highest_frequency_cm-1": 640, "optical_frequencies_at_gamma_cm-1": [59, 62, 68, 68, 75, 80, 83, 94, 102, 106, 107, 115, 120, 123, 136, 136, 138, 145, 146, 156, 161, 162, 166, 167, 177, 180, 193, 196, 208, 218, 222, 223, 226, 237, 245, 258, 265, 272, 274, 277, 283, 287, 293, 384, 389, 444, 452, 547, 559, 571, 574, 585, 590, 601, 604, 613, 623], "highest_longitudinal_frequency_at_gamma_cm-1": 638, "frequencies_at_zone_boundary_cm-1": {"q = (0, 1/2, 1/2)": [34, 45, 55, 62, 63, 65, 67, 74, 77, 82, 96, 101, 104, 112, 119, 120, 122, 125, 136, 142, 146, 148, 151, 156, 163, 169, 170, 175, 187, 194, 196, 208, 218, 221, 227, 229, 233, 249, 254, 262, 273, 274, 279, 283, 288, 297, 383, 390, 446, 452, 545, 560, 574, 577, 585, 594, 602, 603, 608, 640], "q = (1/2, 0, 0)": [35, 42, 56, 61, 64, 70, 72, 74, 80, 81, 89, 98, 108, 109, 114, 119, 123, 124, 126, 139, 146, 151, 152, 161, 164, 174, 178, 181, 186, 194, 201, 202, 207, 219, 226, 231, 233, 247, 258, 262, 266, 278, 282, 285, 294, 304, 384, 393, 444, 459, 549, 559, 571, 579, 591, 591, 604, 607, 611, 617], "q = (0, 0, 1/2)": [38, 39, 40, 48, 64, 68, 69, 78, 82, 85, 85, 102, 111, 112, 116, 119, 122, 127, 133, 133, 149, 151, 158, 162, 162, 167, 171, 177, 183, 194, 196, 211, 219, 222, 224, 229, 236, 247, 258, 266, 269, 276, 282, 283, 287, 294, 384, 389, 446, 452, 547, 559, 570, 573, 586, 594, 600, 607, 626, 630], "q = (0, 1/2, 0)": [38, 47, 50, 55, 68, 70, 71, 78, 79, 83, 87, 97, 101, 106, 113, 114, 123, 126, 131, 142, 143, 154, 156, 163, 163, 170, 173, 177, 190, 192, 195, 207, 219, 222, 223, 230, 232, 245, 256, 265, 270, 274, 281, 282, 289, 301, 384, 389, 447, 452, 545, 560, 574, 578, 585, 591, 602, 604, 626, 628], "q = (1/2, 0, 1/2)": [42, 50, 59, 61, 64, 69, 72, 75, 82, 83, 84, 98, 101, 107, 114, 118, 122, 127, 134, 141, 146, 149, 154, 158, 163, 170, 176, 183, 183, 196, 200, 204, 205, 221, 228, 229, 237, 246, 258, 262, 266, 273, 282, 290, 293, 299, 384, 393, 444, 455, 548, 559, 570, 576, 589, 593, 607, 609, 613, 620], "q = (1/2, 1/2, 1/2)": [43, 54, 59, 61, 66, 68, 69, 71, 81, 84, 94, 97, 102, 104, 109, 118, 124, 128, 132, 138, 146, 146, 159, 162, 168, 168, 178, 181, 186, 193, 198, 201, 206, 222, 230, 231, 233, 246, 253, 264, 265, 276, 282, 284, 297, 297, 384, 393, 445, 455, 545, 560, 575, 578, 590, 592, 600, 603, 620, 626], "q = (1/2, 1/2, 0)": [44, 46, 52, 60, 62, 72, 75, 77, 77, 85, 85, 96, 102, 104, 116, 118, 125, 129, 129, 141, 146, 149, 155, 160, 166, 167, 178, 182, 189, 194, 202, 203, 208, 217, 225, 232, 236, 245, 253, 263, 266, 274, 284, 289, 290, 302, 384, 393, 444, 457, 547, 560, 577, 580, 589, 591, 601, 613, 615, 618]}, "dispersion_cm-1": {"(ζ, 0, 0)": {"ζ = 0": [0, 0, 0, 59, 62, 68, 70, 75, 82, 83, 94, 102, 107, 107, 120, 122, 123, 136, 136, 140, 146, 149, 156, 162, 166, 167, 168, 177, 180, 194, 196, 208, 218, 222, 223, 226, 237, 246, 258, 266, 272, 274, 277, 287, 293, 304, 384, 389, 445, 459, 547, 559, 571, 580, 585, 592, 601, 604, 613, 623], "ζ = 1/4*": [22, 27, 43, 59, 64, 70, 72, 77, 80, 84, 87, 101, 104, 109, 116, 118, 123, 129, 135, 141, 142, 152, 158, 161, 164, 171, 173, 178, 183, 195, 198, 207, 213, 220, 224, 229, 235, 246, 258, 265, 267, 277, 280, 286, 293, 304, 384, 391, 445, 459, 548, 559, 571, 579, 588, 592, 602, 607, 610, 621], "ζ = 1/2": [35, 42, 56, 61, 64, 70, 72, 74, 80, 81, 89, 98, 108, 109, 114, 119, 123, 124, 126, 139, 146, 151, 152, 161, 164, 174, 178, 181, 186, 194, 201, 202, 207, 219, 226, 231, 233, 247, 258, 262, 266, 278, 282, 285, 294, 304, 384, 393, 444, 459, 549, 559, 571, 579, 591, 591, 604, 607, 611, 617]}, "(0, ζ, 0)": {"ζ = 0": [0, 0, 0, 60, 62, 68, 68, 75, 80, 83, 94, 102, 107, 107, 117, 120, 125, 136, 136, 139, 146, 146, 156, 162, 166, 167, 175, 177, 180, 193, 196, 210, 218, 222, 223, 226, 237, 246, 258, 268, 272, 274, 277, 283, 287, 303, 384, 389, 448, 452, 547, 559, 571, 575, 585, 591, 601, 613, 621, 627], "ζ = 1/4*": [23, 30, 44, 59, 60, 67, 72, 76, 80, 81, 91, 101, 104, 107, 115, 118, 128, 129, 130, 140, 147, 149, 156, 163, 165, 168, 175, 177, 183, 194, 196, 208, 219, 220, 225, 229, 233, 246, 256, 267, 270, 274, 280, 282, 288, 302, 384, 389, 448, 452, 546, 560, 572, 577, 585, 591, 601, 608, 624, 627], "ζ = 1/2": [38, 47, 50, 55, 68, 70, 71, 78, 79, 83, 87, 97, 101, 106, 113, 114, 123, 126, 131, 142, 143, 154, 156, 163, 163, 170, 173, 177, 190, 192, 195, 207, 219, 222, 223, 230, 232, 245, 256, 265, 270, 274, 281, 282, 289, 301, 384, 389, 447, 452, 545, 560, 574, 578, 585, 591, 602, 604, 626, 628]}, "(0, 0, ζ)": {"ζ = 0": [0, 0, 0, 62, 62, 68, 71, 75, 81, 83, 94, 106, 107, 109, 115, 120, 126, 136, 136, 143, 146, 151, 156, 162, 165, 166, 167, 178, 180, 193, 196, 214, 218, 222, 223, 226, 237, 247, 258, 268, 273, 274, 277, 283, 287, 294, 384, 389, 446, 452, 547, 559, 571, 574, 585, 591, 601, 613, 623, 627], "ζ = 1/4*": [20, 23, 39, 55, 58, 68, 71, 77, 80, 84, 93, 104, 110, 111, 115, 119, 125, 131, 133, 140, 147, 152, 156, 161, 163, 167, 171, 177, 181, 194, 196, 212, 219, 222, 224, 228, 237, 247, 258, 267, 270, 275, 279, 283, 287, 294, 384, 389, 446, 452, 547, 559, 571, 574, 585, 593, 601, 609, 625, 628], "ζ = 1/2": [38, 39, 40, 48, 64, 68, 69, 78, 82, 85, 85, 102, 111, 112, 116, 119, 122, 127, 133, 133, 149, 151, 158, 162, 162, 167, 171, 177, 183, 194, 196, 211, 219, 222, 224, 229, 236, 247, 258, 266, 269, 276, 282, 283, 287, 294, 384, 389, 446, 452, 547, 559, 570, 573, 586, 594, 600, 607, 626, 630]}}, "density_of_states": {"bin_width_cm-1": 40, "percent_of_modes": [2, 13, 12, 12, 12, 10, 9, 6, 0, 3, 0, 3, 0, 3, 7, 7, 0]}, "mean_frequency_cm-1": 250, "mean_frequency_by_element_cm-1": {"Na": 112, "Tb": 99, "P": 418, "S": 243}, "debye_temperature_of_the_mean_frequency_K": 480, "widest_gap_cm-1": 85, "branch_groups": [{"branches": 37, "range_cm-1": [0, 237], "kinetic_energy_percent": {"S": 60, "Na": 16, "Tb": 16}}, {"branches": 9, "range_cm-1": [245, 305], "kinetic_energy_percent": {"S": 80, "P": 18}}, {"branches": 2, "range_cm-1": [383, 393], "kinetic_energy_percent": {"S": 80, "P": 20}}, {"branches": 2, "range_cm-1": [444, 460], "kinetic_energy_percent": {"S": 79, "P": 21}}, {"branches": 1, "range_cm-1": [545, 549], "kinetic_energy_percent": {"P": 73, "S": 27}}, {"branches": 1, "range_cm-1": [559, 560], "kinetic_energy_percent": {"P": 75, "S": 25}}, {"branches": 8, "range_cm-1": [570, 640], "kinetic_energy_percent": {"P": 63, "S": 37}}], "zero_point_energy_meV_per_atom": 46.5, "vibrational_free_energy_meV_per_atom": {"50 K": 46, "100 K": 43, "200 K": 27, "298 K": 1, "600 K": -116, "1000 K": -329}, "vibrational_entropy_J_per_K_mol_atoms": {"50 K": 3.4, "100 K": 9.8, "200 K": 20.7, "298 K": 28.7, "600 K": 44.7, "1000 K": 57.1}, "isochoric_heat_capacity_J_per_K_mol_atoms": {"50 K": 6.1, "100 K": 12.6, "200 K": 18.7, "298 K": 21.4, "600 K": 23.9, "1000 K": 24.5}, "isochoric_specific_heat_at_298_K_J_per_g_K": 0.491, "mean_on_site_force_constant_N_per_m": {"Na": 20, "Tb": 122, "P": 393, "S": 152}, "rms_displacement_along_one_axis_at_298_K_Å": {"Na": 0.207, "Tb": 0.106, "P": 0.101, "S": 0.12}, "rms_displacement_along_one_axis_at_0_K_Å": {"Na": 0.089, "Tb": 0.038, "P": 0.047, "S": 0.057}, "rms_displacement_by_axis_at_298_K_Å": {"Na": {"a": 0.186, "b": 0.175, "c": 0.253}, "Tb": {"a": 0.11, "b": 0.105, "c": 0.104}, "P": {"a": 0.106, "b": 0.103, "c": 0.095}, "S": {"a": 0.127, "b": 0.119, "c": 0.115}}}, "ground_state": {"method": "r²SCAN", "program": "our DFT code", "energy_above_hull_meV_per_atom": 0, "magnetic_order_without_4f_moments": "none"}, "notes_on_the_results": {"notes": ["The zone's boundary is listed only where a wave doubles the cell. The softest mode there has 45% of its kinetic energy on S, 33% on Tb and 15% on P, and moves the atoms mostly along a."]}, "run_times": {"this_property": ["Our DFT code, r²SCAN single point, 61 runs (20 atoms, 32 k-points): 28 to 47 s each on 4 vCPUs (AMD EPYC), summing to 39 min.", "Our DFT code, r²SCAN single point, 210 runs (40 atoms, 16 k-points): 16 to 39 s each on 16 vCPUs (AMD EPYC), summing to 90 min.", "Our DFT code, r²SCAN DFPT permittivity and Born charges with their ground state (20 atoms, 36 k-points, 144-point k-mesh for the field's response in a reduced basis): 5.1 min on 16 vCPUs (AMD EPYC).", "phonopy, phonon spectrum and thermal properties from given force constants (20 atoms): 9 s on 4 vCPUs (AMD EPYC).", "phonopy, phonon density of states from given force constants (20 atoms): 4 s on 4 vCPUs (AMD EPYC).", "phonopy, phonon dispersion from given force constants (20 atoms): 2 s on 4 vCPUs (AMD EPYC).", "Together these used 28 vCPU-hours."]}}